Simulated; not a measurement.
{"formula": "SrFeSbO5", "space_group": "C2/c", "property": "relaxed structure and formation energy", "method": {"name": "r²SCAN+U (U = 2.5 eV on Fe)", "program": "dft", "known_error": "On oxides and halides with a U in our tests, it missed measured formation enthalpies by 0.03 eV per atom and volumes by 1% on average. Its competing phases and elements may have used one too. Put on one zero, their energies agreed within 0.13 meV per atom in nine of ten, but about one magnetic run in fifty ended in another state."}, "notes": ["A learned potential took the relaxation's first steps, and DFT finished it. No distortion of lower symmetry was looked for, except any that an order of spins or orbitals brings, so the crystal may be unstable against one.", "The values with spin–orbit coupling rest on a further run, with no atom moved and the spins started along c. All the others leave it out.", "The hull is built from a list of measured and predicted phases of these elements, in the same method. Most of those were relaxed by a learned potential and then loosely by DFT, which in a few left the potential's cell as it was.", "The energies of the metals with a U, and of O₂, F₂ and Cl₂, each have a shift that is fitted to measured formation enthalpies.", "A label such as O1 counts that element's sites, in the structure's order.", "Our list of phases has no other structure of this formula, so none was compared.", "Its gap is called direct or indirect in the zone of the magnetic cell, which is twice as large as the crystal's primitive cell and folds its bands.", "In our tests on oxides, the gap in r²SCAN with a U missed measured ones by 0.5 eV on average, and was about as often too wide as too narrow.", "r²SCAN+U can choose the wrong magnetic order, or give one to a crystal that really has none."], "caution": "Some of these results are doubtful; see the notes after them.", "structure": {"cell": {"a": 6.887, "b": 9.395, "c": 7.4, "beta": 113.45}, "sites": [["Sr", "4e", 0, 0.3328, 0.25], ["Fe", "4e", 0, 0.6869, 0.25], ["Sb", "4a", 0, 0, 0], ["O", "4e", 0, 0.0696, 0.25], ["O", "8f", 0.0979, 0.1963, 0.5974], ["O", "8f", 0.1994, 0.4416, 0.9185]], "relaxed_in": "r²SCAN+U (U = 2.5 eV on Fe)", "before_relaxation": {"source": "a calculated one from the Alexandria database", "space_group": "C2/c", "cell": {"a": 7.028, "b": 9.496, "c": 7.518, "beta": 114.31}, "sites": [["Sr", "4e", 0, 0.3318, 0.25], ["Fe", "4e", 0, 0.6875, 0.25], ["Sb", "4a", 0, 0, 0], ["O", "4e", 0, 0.0705, 0.25], ["O", "8f", 0.0972, 0.1972, 0.5975], ["O", "8f", 0.1997, 0.4429, 0.9142]]}}, "values": {"formation_energy_eV_per_atom": -2.184, "energy_above_hull_meV_per_atom": 18, "band_gap_eV": 2.93, "gap_is_direct": true, "least_direct_gap_eV": 2.93, "density_g_per_cm3": 5.22, "volume_Å3_per_atom": 13.73, "magnetic_order": "antiferromagnetic", "kind_of_order_is_decided_in_this_method": true, "net_moment_μB_per_formula_unit": 0.0, "formation_energy_with_spin_orbit_eV_per_atom": -2.178, "band_gap_with_spin_orbit_eV": 2.93, "dimensions_of_bonding": 3, "is_polar": false, "nearest_neighbours_Å": {"Fe–O": 1.88, "Sb–O": 1.96, "Sr–O": 2.47}, "neighbours": {"Sr": "9 O (7 at 2.47 to 2.71 and 2 at 3.41 Å) and 1 Fe at 3.33 Å [2 more O at 3.81 Å]", "Fe": "4 O at 1.88 Å [FeO₄ tetrahedron, angles 100 to 116°]", "Sb": "6 O (2 at 1.96, 2 at 1.99 and 2 at 2.00 Å) [SbO₆ octahedron, angles 85 to 95°]", "O1": "2 Sb at 1.96 Å (141° apart) and 1 Sr at 2.47 Å", "O2": "1 Fe at 1.88 Å, 1 Sb at 2.00 Å (Fe–O–Sb 127°) and 2 Sr at 2.56 and 2.71 Å", "O3": "1 Fe at 1.88 Å, 1 Sb at 1.99 Å (Fe–O–Sb 141°) and 2 Sr at 2.56 and 3.41 Å"}, "shortest_distances_of_other_pairs_Å": {"Fe–Sb": 3.47, "Sr–Sb": 3.56, "Sb–Sb": 3.7}, "lowest_mixture_of_other_formulas": [{"formula": "Sr2Sb2O7", "space_group": "Imma", "share_of_atoms": 0.688, "formation_energy_eV_per_atom": -2.429, "structure_is_from": "the Materials Project"}, {"formula": "Fe2O3", "space_group": "R-3c", "share_of_atoms": 0.312, "formation_energy_eV_per_atom": -1.703, "structure_is_from": "the Materials Project"}], "energy_above_that_mixture_meV_per_atom": 18}, "notes_on_the_results": {"notes": ["In a separate calculation of its elastic constants at 0 K, a strain lowered the structure's energy, so it came out mechanically unstable. These values are for it undistorted.", "The formation energy is relative to fcc Sr (ferromagnetic in r²SCAN, unlike the real metal; the moments lower it by about 8 meV per atom), Fe's fitted energy, rhombohedral Sb and O₂'s fitted energy.", "The relaxed crystal is itself among the listed phases, one from Alexandria.", "Occupations of the d shells' natural orbitals, out of 1 for each spin, with U = 2.5 eV on Fe: Fe, majority 1.00 × 2, 0.99 × 3 and minority 0.23, 0.20 × 2, 0.14, 0.10."]}, "run_times": {"relaxation_and_ground_state": ["The learned potential PET-OMat, first guess at the structure, which DFT may not use (16 atoms): 9 s on 4 vCPUs (Intel Xeon).", "r²SCAN+U single point, 7 runs (16 atoms, spin-polarised): from 10 s (48 k-points, light settings) to 22 s (45 k-points) on 4 vCPUs (AMD EPYC), summing to 1.8 min.", "r²SCAN+U single point, 11 runs (spin-polarised): from 8 s (32 atoms, 24 k-points, light settings) to 33 s (32 atoms, 96 k-points) on 16 vCPUs (AMD EPYC), summing to 2.3 min.", "r²SCAN+U relaxation (16 atoms, 45 k-points, spin-polarised, 6 steps): 13 s on 16 vCPUs (AMD EPYC).", "r²SCAN+U single point (16 atoms, 30 k-points, light settings): 7 s on 4 vCPUs (AMD EPYC).", "r²SCAN+U single point with band energies, 3 runs (32 atoms, spin-polarised): from 19 s (20 k-points, bands at 11 k-points) to 64 s (96 k-points, bands at 70 k-points) on 16 vCPUs (AMD EPYC), summing to 2.0 min.", "r²SCAN+U+SOC single point with band energies (32 atoms, 20 k-points, bands at 11 k-points): 3.7 min on 16 vCPUs (AMD EPYC).", "Together these used 2.3 vCPU-hours."]}}